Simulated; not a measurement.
{"title": "GeCl₄(g) + H* → GeCl₃* + HCl(g), at a surface Ge atom on H-covered Ge(001)-2×1", "sort": "exchange with a surface group", "process": "epitaxy on Ge from the vapour, or its doping, pretreatment or contamination", "equation": "GeCl₄(g) + H* → GeCl₃* + HCl(g)", "surface": "H-covered Ge(001)-2×1: rows of dimers, eight to a cell. Each dangling bond bears H. The site is a surface Ge atom. In the equation, * marks a group on the surface.", "molecules": ["germanium tetrachloride"], "series": [{"series": "exchange with a surface group, as the reaction changes (crystal: Ge; face: (001)-2×1; cover of the other sites: H; at a surface Ge atom)", "what_changes": "the reaction", "here": "GeCl₄(g) + H* → GeCl₃* + HCl(g)"}, {"series": "exchange with a surface group, as the crystal changes (reaction: GeCl₄(g) + H* → GeCl₃* + HCl(g); face: (001)-2×1; cover of the other sites: H)", "what_changes": "the crystal", "here": "Ge, at a surface Ge atom"}, {"series": "exchange with a surface group, as the face changes (reaction: GeCl₄(g) + H* → GeCl₃* + HCl(g); crystal: Ge; cover of the other sites: H; at a surface Ge atom)", "what_changes": "the face", "here": "(001)-2×1"}, {"series": "exchange with a surface group, as the site's atoms change (reaction: GeCl₄(g) + H* → GeCl₃* + HCl(g); crystal: Ge; face: (001)-2×1; cover of the other sites: H)", "what_changes": "the site's atoms", "here": "at a surface Ge atom"}], "method": {"slab": "The slab has 7 atomic layers, and was built at the bulk's r²SCAN+rVV10 lattice constants. Its lowest two layers are held, as is the underside's ending of H. The top's reconstruction and cover were chosen, and weren't tested against others. For this record DFT relaxed all but the 64 held atoms of the slab's 160 (Ge₁₁₂H₄₈), in a periodic cell of 16.00 by 16.00 Å at 90° (2.56 nm²) that is 25 Å high.", "dft": "Plane-wave PAW DFT in our DFT code, with a cutoff of 510 eV (around which the plane waves fade out), the single k-point (0.25, 0.25), Gaussian smearing of 0.02 eV and a dipole correction. Each gas is one molecule in a box, at the same cutoff. Structures were converged on r²SCAN+rVV10's own forces, to 0.03 eV/Å unless a doubt says otherwise, by our optimiser, in which a learned potential only chooses the next point. Each energy is then a single point with a search for lower electronic states, magnetic ones included. The values in HSE06-D3(BJ), rev-vdW-DF2, RPBE and ωB97M-V are such single points on r²SCAN+rVV10's structures, and not those methods' own minima or saddles. RPBE has no dispersion term, so can put a state that dispersion binds, as it does a large adsorbed molecule, far too high.", "search": "Paths were searched with the potential PET-MAD (PET-MAD-S 1.6, learned from r²SCAN without spin), with D3(BJ) added. From 1 choice of reacting atoms it relaxed 240 poses with the bonds half made, tried to climb from 48 of them to saddles, and drove the bonds from 78 other starts, and found 0 paths. A path, or another reaction altogether, may exist.", "zero_point_terms": "They are harmonic, from the vibrations of 11 atoms at and around the reacting bonds, with all the others held. Each is for r²SCAN+rVV10's own states, and needn't suit a method whose value is between others."}, "known_errors": ["This sort of step hasn't been checked against measurements. Where 17 of our saddles' energies from the gas were set against experiments, mostly for small molecules on silicon and metals, r²SCAN+rVV10 was off by 0.38 eV on average (70% of their mean size), and too low in 16. On the same structures the error was 0.30 eV (55%) in rev-vdW-DF2, 0.28 eV (51%) in RPBE.", "In 94 random steps of this kind, a second search with two to four times the tries found a path more than 0.1 eV lower, or one with no barrier, in 6, where barriers averaged 1.0 eV. Six slower ones hadn't ended, and neither search can find a mechanism that wasn't among its routes.", "On our structures, mostly of non-metals, VASP's single points repeated 133 of r²SCAN+rVV10's barriers to 0.008 eV on average (1% of their mean size), and 159 reaction energies to 0.012 eV (1%). A finer k-mesh moved such values by under 0.01 eV on average (under 1%), and by 0.17 eV at most.", "Energies are electronic ones, extrapolated to no smearing, with no zero-point, thermal or entropy terms and no spin–orbit coupling. They hold for this slab and coverage, and the slab's size wasn't varied for this case."], "reacting_bonds": {"where_the_product's_search_began": "the two bonds swap partners", "bonds_to_form": ["Ge161–Ge11", "Cl162–H159"], "bonds_to_break": ["Ge161–Cl162", "Ge11–H159"]}, "outcome": "No path for this step was found, so the barrier is unknown. One search ended thus: “The search with the potential found no path.” The product is the lowest that a separate search with the potential found, relaxed by DFT.", "values": [{"quantity": "barrier", "definition": "No path was found.", "eV": null}, {"quantity": "reaction energy", "definition": "The energy of the products apart less that of the reactants apart. It's negative where the step releases energy.", "eV": {"r²SCAN+rVV10": -0.46, "HSE06-D3(BJ)": -0.72, "rev-vdW-DF2": -0.55, "RPBE": 0.01, "ωB97M-V": -0.53}, "agreement": "The slab's 4 methods with dispersion agree on the sign, and span 0.26 eV, or 57% of r²SCAN+rVV10's value.", "zero_point_term_to_add_eV": {"r²SCAN+rVV10": -0.04}}], "states": {"about": "All of these are r²SCAN+rVV10's, unless a key names another method. An atom's number is its place in the cell, and a bonded neighbour is any atom within about 1.3 times the sum of the covalent radii, which at a saddle can be a mere contact. Stiff vibrations are the harmonic ones above 1300 cm⁻¹, of the atoms around the reacting bonds alone. Bader's charges are left out where their basins were doubtful, and on a slab with covalent bonds between like atoms, where their signs can mislead. Löwdin's are on another scale, and are too positive by the electrons that their orbitals miss, as their mean shows. A slab's gap and edges are those of the whole thin slab at its k-points, surface states and underside included, so they aren't the material's own. Those points omit Γ, so they can overstate even the slab's gap, and serve only to compare states. Where a molecule has no bound empty level, its LUMO is a state of its box. The dipole is the whole cell's, and is positive where its positive end is on top.", "in_order": [{"state": "the surface before the step", "is": "a minimum", "lengths_Å": {"Ge11–H159": 1.54}, "stiff_vibrations_per_cm": [2048, 2054], "bonded_neighbours_Å": {"Ge11": "H159 1.54, Ge23 2.45, Ge27 2.45, Ge12 2.50", "H159": "Ge11 1.54"}, "loewdin_charges_e": {"Ge11": 0.1, "H159": -0.02, "mean of all atoms": 0.03}, "gap_eV": {"r²SCAN+rVV10": 1.78, "HSE06-D3(BJ)": 2.17}, "band_edges_from_the_vacuum_eV": {"r²SCAN+rVV10": {"highest_filled": -5.12, "lowest_empty": -3.34}, "HSE06-D3(BJ)": {"highest_filled": -5.29, "lowest_empty": -3.12}}, "dipole_e_Å": 0.2}, {"state": "the arriving gas", "is": "a molecule of GeCl₄", "lengths_Å": {"Ge161–Cl162": 2.11}, "bonded_neighbours_Å": {"Ge161": "Cl162 2.11, Cl163 2.11, Cl164 2.11, Cl165 2.11", "Cl162": "Ge161 2.11"}, "loewdin_charges_e": {"Ge161": 1.06, "Cl162": -0.19, "mean of all atoms": 0.06}, "homo_lumo_gap_eV": {"r²SCAN+rVV10": 5.29, "HSE06-D3(BJ)": 6.33}}, {"state": "the surface after the step", "is": "a minimum", "lengths_Å": {"Ge161–Ge11": 2.44}, "stiff_vibrations_per_cm": [2065], "bonded_neighbours_Å": {"Ge11": "Ge161 2.44, Ge27 2.45, Ge23 2.45, Ge12 2.50", "Ge161": "Cl163 2.15, Cl165 2.17, Cl164 2.17, Ge11 2.44"}, "loewdin_charges_e": {"Ge11": -0.02, "Ge161": 0.78, "mean of all atoms": 0.03}, "gap_eV": {"r²SCAN+rVV10": 1.77, "HSE06-D3(BJ)": 2.16}, "band_edges_from_the_vacuum_eV": {"r²SCAN+rVV10": {"highest_filled": -5.42, "lowest_empty": -3.65}, "HSE06-D3(BJ)": {"highest_filled": -5.6, "lowest_empty": -3.43}}, "dipole_e_Å": -0.24}, {"state": "the leaving gas", "is": "a molecule of HCl", "lengths_Å": {"Cl162–H159": 1.28}, "stiff_vibrations_per_cm": [2971], "bonded_neighbours_Å": {"H159": "Cl162 1.28", "Cl162": "H159 1.28"}, "loewdin_charges_e": {"H159": 0.28, "Cl162": -0.19, "mean of all atoms": 0.05}, "homo_lumo_gap_eV": {"r²SCAN+rVV10": 7.77, "HSE06-D3(BJ)": 8.29}}]}, "structures": {"about": "Positions in Å of the reacting groups and the atoms that hold them, with the vacuum along +z. The slab is periodic in its plane, so two bonded atoms may be printed a cell apart. The minima and saddles are r²SCAN+rVV10's.", "the surface before the step": "Ge11 8.75 8.00 15.33; Ge12 11.25 8.00 15.33; Ge23 8.12 6.00 14.07; Ge27 8.12 10.00 14.07; H159 8.22 8.00 16.77", "the surface after the step": "Ge11 8.77 8.00 15.22; Ge12 11.27 8.00 15.34; Ge23 8.11 5.96 14.05; Ge27 8.11 10.04 14.04; Ge161 7.58 8.02 17.35; Cl163 8.77 8.08 19.15; Cl164 6.23 9.72 17.47; Cl165 6.27 6.30 17.55"}, "run_times": ["relaxations with the learned potential PET-MAD and D3(BJ) (160 atoms): 31 s on 8 vCPUs (AMD EPYC).", "search for the step's paths with the learned potential PET-MAD and D3(BJ), 2 runs (165 atoms): 5,792 to 25,416 s each on 16 vCPUs (AMD EPYC, Intel Xeon).", "search for the lowest product with the learned potential PET-MAD and D3(BJ) (165 atoms): 297 s on 16 vCPUs (Intel Xeon).", "r²SCAN+rVV10 relaxation in our DFT code, with the learned potential PET-MAD choosing the steps, 2 runs (160 to 163 atoms): 91 to 207 s each on 16 vCPUs (AMD EPYC).", "r²SCAN+rVV10 single point in our DFT code, with a search for lower electronic states, 2 runs (160 to 163 atoms): 205 to 263 s each on 16 vCPUs (AMD EPYC).", "r²SCAN+rVV10 relaxation of a molecule in our DFT code, with the learned potential PET-MAD choosing the steps, 2 runs (2 to 5 atoms): 18 s each on 8 vCPUs (AMD EPYC).", "r²SCAN+rVV10 single point of a molecule in our DFT code, with a search for lower electronic states, 2 runs (2 to 5 atoms): 18 to 20 s each on 8 vCPUs (AMD EPYC, AMD EPYC 9755).", "rev-vdW-DF2 single point of a molecule in our DFT code, with a search for lower electronic states, 2 runs (2 to 5 atoms): 14 s each on 8 vCPUs (AMD EPYC).", "RPBE single point of a molecule in our DFT code, with a search for lower electronic states, 2 runs (2 to 5 atoms): 8 s each on 8 vCPUs (AMD EPYC).", "HSE06-D3(BJ) single point of a molecule in our DFT code, with a search for lower electronic states, 2 runs (2 to 5 atoms): 17 to 18 s each on 8 vCPUs (AMD EPYC).", "ωB97M-V single point of a molecule in our DFT code, with a search for lower electronic states, 2 runs (2 to 5 atoms): 40 to 93 s each on 8 vCPUs (AMD EPYC, Intel Xeon).", "rev-vdW-DF2 single point in our DFT code, with a search for lower electronic states, 2 runs (160 to 163 atoms): 126 to 350 s each on 16 vCPUs (AMD EPYC, Intel Xeon).", "RPBE single point in our DFT code, with a search for lower electronic states, 2 runs (160 to 163 atoms): 119 to 154 s each on 16 vCPUs (AMD EPYC).", "HSE06-D3(BJ) single point in our DFT code, with a search for lower electronic states, 2 runs (160 to 163 atoms): 37 to 44 s each on one H100.", "ωB97M-V single point in our DFT code, with a search for lower electronic states (160 atoms): 107 s on one H200.", "ωB97M-V single point in our DFT code, with a search for lower electronic states (163 atoms): 119 s on one H100.", "r²SCAN+rVV10 force constants by finite differences in our DFT code, 2 runs (160 to 163 atoms): 711 to 1,928 s each on 16 vCPUs (AMD EPYC, Intel Xeon).", "r²SCAN+rVV10 force constants by finite differences in our DFT code, 2 runs (2 to 5 atoms): 29 to 67 s each on 8 vCPUs (AMD EPYC)."]}